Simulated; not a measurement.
{"formula": "Sc4Pt2Zn5", "space_group": "P2/m", "property": "optical response and colour of a metal", "method": {"name": "r²SCAN", "program": "dft", "known_error": "In our tests on 21 metals, its reflectance near 633 nm missed the measured one by 4 percentage points in the median, but by 19 to 28 in copper, TiN and AuAl₂, and in an earlier test by 38 in VN."}, "notes": ["The spectrum is that of independent particles, without local fields or spin–orbit coupling. The free electrons' damping isn't calculated, but taken as 0.1 eV. The transitions between bands are smeared by 0.1 eV, and their lifetimes, which would smooth peaks and dips, are left out.", "A reflectance is a flat surface's at normal incidence, and the colour is that of its mirror reflection in daylight. They and ε are means over polarisations. The film is free-standing and has that mean ε, and the sunlight is AM1.5G. The sphere is far smaller than the wavelength, and a value for a range is a mean over photon energy.", "The lowest plasmon is taken as the first energy at which ε₁ rises through zero with an ε₂ under 2, or under 5 if that zero is sharp. The strongest peak of energy loss can lie far higher. Over 8 eV ε₁ often grazes zero, so the plasmon can be many eV wide, and another zero could have counted. Its energy hasn't been tested against measurement."], "values": {"unscreened_plasma_energy_of_free_electrons_eV": 3.71, "least_unscreened_plasma_energy_over_polarisations_eV": 3.31, "polarisation_of_plasmon_and_onset": "in the direction in which the crystal conducts best", "lowest_plasmon_eV": 12.58, "interband_onset_eV": null, "reflectance_percent": {"450 nm": 47, "550 nm": 52, "633 nm": 64, "650 nm": 65}, "permittivity_at_633_nm": {"ε1": -8.7, "ε2": 12}, "interband_ε2": {"0.5 eV": 127, "0.75 eV": 64, "1 eV": 37, "1.25 eV": 28, "1.5 eV": 21, "2 eV": 12, "3 eV": 10, "5 eV": 9.5}, "plasmonic_quality_−ε1/ε2_at_633_nm": 0.7, "colour_CIELAB": {"L*": 78, "a*": 5, "b*": 7, "C*": 9}, "sunlight_absorbed_by_an_opaque_piece_percent": 35, "daylight_through_a_10_nm_film_percent": 36, "width_of_hyperbolic_range_eV": 0.0, "absorption_of_a_small_sphere_in_water_um2_per_um3": {"400 to 700 nm": 22, "700 to 1350 nm": 4.7}, "mean_interband_ε2_from_800_to_2500_nm": 48}, "structure": {"cell": {"a": 6.837, "b": 3.215, "c": 9.098, "beta": 93.1}, "sites": [["Sc", "2m", 0.2499, 0, 0.5472], ["Sc", "2m", 0.3323, 0, 0.1254], ["Pt", "2n", 0.4349, 0.5, 0.3507], ["Zn", "1b", 0, 0.5, 0], ["Zn", "2n", 0.0512, 0.5, 0.2959], ["Zn", "2n", 0.2915, 0.5, 0.8419]], "relaxed_in": "r²SCAN", "starting_structure": "a guess, made by putting other elements into a known structure and scaling its cell"}, "ground_state": {"method": "r²SCAN", "program": "dft", "energy_above_hull_meV_per_atom": 120, "magnetic_order": "none"}, "notes_on_the_results": {"notes": ["The free electrons' plasma energy is 3.71 eV (4.2 along b, 3.6 at 17° from c and 3.3 at 14° from a). The plasmon is given for light polarised in the direction in which the crystal conducts best. With the transitions between bands, the lowest plasmon lies at 12.58 eV, where that polarisation's ε₁ rises through zero and ε₂, with the free electrons' part, is 0.76.", "For light polarised in the direction in which the crystal conducts best, the ε₂ of the transitions between bands is already over 1 at 0.3 eV, the lowest energy that is looked at, so no onset is given. A clear window, in which it stays under 1 just above the plasmon, is looked for only where the plasmon lies under 5 eV.", "At 633 nm, depending on the polarisation, the reflectance runs from 59 to 67%, a contrast of 8 points.", "The absorption of a small sphere of it in water has no strong, clear peak between 0.5 and 5 eV, but rises to 57 μm² per μm³ by 5 eV. The sphere's plasmon needs ε₁ near −3.5 and a small ε₂.", "From 3.88 eV to 5.07 eV, ε₁ is negative for one polarisation and positive for another. But to count as hyperbolic it has to be larger in size than ε₂ in both, and no such range is 0.05 eV wide. Within that stretch it comes nearest at 4.72 eV, where ε is −3.4 + 7.4i along b and 2.1 + 8.5i nearly perpendicular to the ab plane."]}, "run_times": {"this_property": ["r²SCAN single point with independent-particle optics (11 atoms, 280 k-points, 140-point k-mesh for the optics, 162 bands, k·p interpolation between the k-points): 59 s on 16 vCPUs (AMD EPYC)."]}}